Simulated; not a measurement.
{"material": "amorphous SiO₂/largely crystalline HfO₂ with an oxide layer of Ti", "family": "dipole layers between amorphous silica and largely crystalline hafnia", "design": {"dopant": "Ti", "codopant": null, "share": 50}, "added_cations_1e14_per_cm2": {"Ti": 7.26}, "method": "Learned potentials made this structure. NEP89 quenched the two films, and PET-MAD relaxed them, and then, with every mass set to 25 u, melted the middle of the stack at 5000 K, held it at 3200 K for 4.5 ps, cooled it to 1400 K in 9 ps and then to 100 K, and relaxed it. r²SCAN at 500 eV (PAW, Γ point, dipole correction) then relaxed it for up to 12 steps, towards 0.12 eV/Å. Atoms tagged 0 stayed where the potentials put them, and those tagged 2 moved as one body. The undoped stacks' and crystalline oxides' values were calculated beforehand in the DFT code, with the same PAW files. A threshold shift is the vacuum step of a blank, which is the same stack with a layer of HfO₂, less this stack's.", "check_against_measurements": "This method missed its check: for six elements, differences between mean shifts were 0.32 V off, where 0.25 was allowed and predicting no change gives 0.44. That supports a large change's direction, and not its size. The other quantities are unchecked. Measured with Ti alone, in other stacks: about +0.25 V for 1 nm of its oxide (Maeng et al., Applied Physics Letters 96, 082905, 2010).", "limits": "There is no silicon channel, gate metal or fixed charge, and the layer was put at the interface by hand. The potentials have no explicit long-range electrostatics. PET-MAD's energies favour large dipoles more than r²SCAN's do, so it probably exaggerates differences between layers. The slab's free faces can set its gap. The melt's height is fixed by an assumed volume for each oxide, which the added thickness mostly repeats.", "note": "This is one small glass. Its step scatters from glass to glass by 0.6 to 1.2 V, depending on the layer, so only the mean of many is a prediction. A state's shares are as the DFT code divides it among the atoms, and another division would give other shares.", "zero_of_the_shifts": "The blank only adds HfO₂ to HfO₂, which should shift nothing, yet its vacuum step lies 0.26 ± 0.05 V from that of the stack with no layer, for an unknown cause. So the zero of these shifts is unsure by about that much, and those from the blank were mostly more negative than the measured ones. This layer's mean shift is negative from the blank and positive from the stack with no layer, so the calculation doesn't show which way it moves a threshold.", "threshold_shift_of_all_cells_V": {"mean": -0.029, "standard_error": 0.062, "cells": 127, "mean_from_the_stack_with_no_layer": 0.234}, "r2SCAN": {"vacuum_step_hafnia_less_silica_eV": -1.849, "slab_gap_eV": 3.459, "highest_filled_state_shares": {"O": 0.95, "Si": 0.02, "Hf": 0.01, "Ti": 0.02}, "lowest_empty_state_shares": {"O": 0.2, "Si": 0.0, "Hf": 0.03, "Ti": 0.77}, "threshold_shift_V": 0.434, "largest_force_left_eV_per_angstrom": 0.113, "dopants": {"Ti": {"effective_coordination_number": 4.29, "oxygen_bond_angstrom": 1.851, "share_of_its_oxygens_on_Si": 0.48, "share_of_its_oxygens_on_Hf": 0.38}}, "Si_O_Si_bridges": 39, "oxygens_on_one_Si": 18, "O_O_bonds": 0}, "structure_from_the_learned_potentials": {"cell_angstrom": [10.5, 10.5, 29.0], "elements": "O O O O O Si Si O Si Si Si O Si Si O O O Si O Si Si O O Si Si Si O O O O O Si O O O O O O O O Si O O O Si O O O O O O O O Si O O O Si Si O Si Si Si O Si O Si O O O O O Hf O O O Hf O Hf O O O O O O O Hf O O O Hf Hf O O O O Hf O O O O O O Hf Hf O Hf O Hf O O Hf O O Hf Hf O O Hf O Hf O Hf O Hf O Hf O O Hf O Hf O O Hf O O O O O O O Hf Hf O O O O Ti O O Ti Ti O O O Ti O O Ti Ti O O Ti Ti O O O", "tags": "101011000000111100101101001100010011001110100001010111001011010010110110211222221212112212212221212111111112222111222112211211122212121221211211111111111111111111111111", "positions_angstrom": [[10.028, 7.511, 10.897], [6.463, 9.793, 5.353], [6.495, 8.215, 17.174], [7.145, 3.904, 5.733], [4.574, 5.577, 12.09], [9.337, 0.762, 9.101], [5.062, 9.721, 6.191], [4.737, 3.018, 6.276], [2.286, 0.317, 6.27], [1.471, 7.931, 7.539], [6.609, 5.971, 8.626], [3.157, 4.156, 8.007], [3.177, 4.723, 12.225], [8.597, 4.304, 11.923], [1.315, 8.211, 9.164], [3.6, 3.18, 12.672], [5.326, 6.929, 8.251], [5.747, 4.28, 6.468], [9.24, 5.505, 12.78], [3.699, 2.698, 7.466], [0.414, 8.792, 10.394], [5.072, 3.667, 10.486], [3.79, 0.089, 5.634], [6.485, 7.319, 15.778], [8.681, 3.822, 6.301], [6.807, 9.943, 8.62], [9.934, 9.961, 9.835], [5.632, 9.642, 12.58], [4.597, 8.189, 6.081], [6.177, 4.528, 8.019], [0.676, 4.201, 8.645], [4.149, 2.35, 10.192], [8.748, 3.639, 7.921], [8.982, 10.395, 5.413], [8.937, 2.816, 12.43], [6.562, 5.915, 10.222], [1.889, 9.407, 6.982], [8.011, 6.479, 7.905], [9.835, 2.129, 9.806], [7.7, 0.762, 9.023], [2.16, 4.077, 9.367], [4.516, 2.015, 8.685], [5.899, 5.905, 16.246], [9.978, 0.842, 7.63], [9.97, 1.032, 6.014], [5.452, 10.163, 7.73], [8.366, 7.775, 5.59], [2.532, 2.63, 10.046], [2.732, 6.909, 7.287], [1.059, 9.331, 11.804], [0.962, 0.732, 5.406], [2.312, 5.149, 13.513], [4.445, 1.231, 11.31], [2.484, 7.303, 16.576], [9.45, 2.54, 5.654], [2.49, 1.681, 7.144], [7.646, 8.052, 12.18], [7.912, 9.303, 5.932], [6.896, 9.378, 11.623], [6.535, 9.198, 10.034], [9.066, 6.73, 6.645], [5.779, 4.914, 11.236], [4.341, 6.862, 6.942], [4.889, 5.607, 6.037], [4.475, 1.808, 12.859], [9.337, 5.275, 5.963], [9.731, 3.626, 9.194], [1.275, 0.356, 14.513], [0.046, 7.358, 6.975], [2.407, 4.971, 10.748], [9.096, 4.51, 10.387], [7.828, 9.237, 7.565], [9.555, 9.379, 22.107], [1.484, 5.886, 19.704], [9.492, 0.7, 18.292], [0.168, 0.629, 21.828], [6.887, 7.628, 23.198], [5.735, 2.378, 23.638], [4.296, 2.377, 22.118], [2.927, 9.37, 23.58], [7.988, 7.283, 15.174], [0.483, 5.879, 23.644], [2.629, 5.749, 16.185], [5.736, 5.882, 23.638], [1.413, 2.207, 19.517], [9.264, 2.494, 19.975], [6.888, 4.129, 23.204], [2.926, 5.873, 23.592], [6.467, 0.784, 17.937], [0.169, 4.127, 21.831], [9.553, 2.379, 22.11], [2.665, 7.594, 19.534], [2.89, 0.627, 21.633], [5.416, 4.127, 21.822], [2.927, 2.369, 23.597], [4.057, 9.395, 19.675], [9.554, 5.879, 22.106], [6.758, 2.349, 19.943], [0.484, 2.376, 23.647], [0.232, 1.942, 16.612], [9.273, 7.581, 18.031], [8.724, 1.186, 14.53], [1.368, 7.554, 17.824], [5.316, 2.412, 18.534], [10.486, 5.78, 18.219], [9.216, 4.074, 18.032], [0.02, 9.42, 18.189], [5.417, 7.625, 21.812], [4.298, 5.875, 22.117], [2.893, 7.615, 21.632], [8.174, 2.382, 23.576], [7.92, 7.696, 19.509], [3.131, 8.7, 13.206], [3.962, 4.019, 18.1], [1.636, 7.624, 23.217], [1.634, 4.124, 23.223], [8.143, 4.129, 21.619], [6.454, 3.98, 18.03], [5.194, 5.641, 18.056], [8.143, 0.633, 21.618], [6.884, 0.629, 23.201], [9.228, 5.84, 19.964], [2.599, 0.524, 19.438], [8.175, 9.379, 23.568], [2.537, 4.072, 19.508], [3.949, 2.338, 20.047], [7.908, 0.614, 19.521], [2.891, 4.116, 21.639], [0.485, 9.376, 23.645], [4.3, 9.375, 22.11], [9.259, 9.346, 19.979], [1.636, 0.625, 23.219], [10.019, 9.244, 16.254], [0.171, 7.629, 21.823], [7.867, 4.148, 19.527], [5.736, 9.379, 23.631], [8.175, 5.882, 23.57], [3.804, 7.534, 17.655], [8.146, 7.626, 21.616], [7.86, 0.176, 11.871], [6.717, 6.07, 19.352], [5.414, 0.629, 21.816], [2.851, 0.804, 15.965], [5.269, 9.635, 17.908], [4.413, 9.943, 15.978], [4.02, 5.947, 19.906], [6.746, 9.345, 19.495], [1.152, 4.07, 17.984], [1.456, 9.129, 13.633], [2.071, 8.335, 15.435], [1.715, 0.014, 17.574], [7.78, 1.555, 13.039], [4.59, 9.338, 14.028], [3.862, 0.79, 13.961], [5.498, 7.921, 14.662], [1.474, 9.307, 19.777], [9.711, 7.61, 15.634], [3.919, 1.002, 17.864], [2.819, 2.803, 15.619], [1.92, 4.317, 15.125], [10.401, 2.565, 18.341], [10.363, 7.961, 13.811], [6.993, 4.406, 12.152], [10.441, 1.738, 14.904], [9.235, 7.27, 12.472], [6.034, 2.033, 13.287], [0.413, 3.432, 14.499], [10.452, 6.052, 16.181]]}, "structure_after_r2SCAN": {"cell_angstrom": [10.5, 10.5, 29.0], "elements": "O O O O O Si Si O Si Si Si O Si Si O O O Si O Si Si O O Si Si Si O O O O O Si O O O O O O O O Si O O O Si O O O O O O O O Si O O O Si Si O Si Si Si O Si O Si O O O O O Hf O O O Hf O Hf O O O O O O O Hf O O O Hf Hf O O O O Hf O O O O O O Hf Hf O Hf O Hf O O Hf O O Hf Hf O O Hf O Hf O Hf O Hf O Hf O O Hf O Hf O O Hf O O O O O O O Hf Hf O O O O Ti O O Ti Ti O O O Ti O O Ti Ti O O Ti Ti O O O", "tags": "101011000000111100101101001100010011001110100001010111001011010010110110211222221212112212212221212111111112222111222112211211122212121221211211111111111111111111111111", "positions_angstrom": [[9.92, 7.448, 10.723], [6.463, 9.793, 5.353], [6.238, 8.128, 17.02], [7.145, 3.904, 5.733], [4.572, 5.624, 12.065], [9.296, 0.77, 9.077], [5.062, 9.721, 6.191], [4.737, 3.018, 6.276], [2.286, 0.317, 6.27], [1.471, 7.931, 7.539], [6.609, 5.971, 8.626], [3.157, 4.156, 8.007], [3.155, 4.801, 12.167], [8.571, 4.257, 11.912], [1.309, 8.218, 9.148], [3.542, 3.264, 12.664], [5.326, 6.929, 8.251], [5.747, 4.28, 6.468], [9.189, 5.477, 12.756], [3.699, 2.698, 7.466], [0.3, 8.756, 10.294], [5.038, 3.711, 10.456], [3.79, 0.089, 5.634], [6.232, 7.264, 15.596], [8.681, 3.822, 6.301], [6.807, 9.943, 8.62], [9.811, 9.908, 9.75], [5.594, 9.731, 12.534], [4.597, 8.189, 6.081], [6.177, 4.528, 8.019], [0.676, 4.201, 8.645], [4.128, 2.389, 10.173], [8.748, 3.639, 7.921], [8.982, 10.395, 5.413], [8.912, 2.767, 12.433], [6.582, 5.922, 10.223], [1.889, 9.407, 6.982], [8.011, 6.479, 7.905], [9.842, 2.11, 9.799], [7.663, 0.794, 8.998], [2.156, 4.102, 9.345], [4.516, 2.015, 8.685], [5.59, 5.856, 16.004], [9.978, 0.842, 7.63], [9.97, 1.032, 6.014], [5.452, 10.163, 7.73], [8.366, 7.775, 5.59], [2.513, 2.664, 10.041], [2.732, 6.909, 7.287], [0.882, 9.33, 11.702], [0.962, 0.732, 5.406], [2.222, 5.253, 13.396], [4.411, 1.29, 11.305], [2.259, 7.307, 16.385], [9.45, 2.54, 5.654], [2.49, 1.681, 7.144], [7.555, 8.04, 12.155], [7.912, 9.303, 5.932], [6.861, 9.393, 11.606], [6.518, 9.2, 10.022], [9.066, 6.73, 6.645], [5.77, 4.931, 11.222], [4.341, 6.862, 6.942], [4.889, 5.607, 6.037], [4.401, 1.884, 12.837], [9.337, 5.275, 5.963], [9.735, 3.609, 9.187], [1.086, 0.383, 14.314], [0.046, 7.358, 6.975], [2.412, 5.035, 10.685], [9.083, 4.472, 10.386], [7.828, 9.237, 7.565], [9.197, 9.367, 21.853], [1.16, 5.891, 19.464], [9.202, 0.702, 18.028], [-0.19, 0.617, 21.573], [6.528, 7.616, 22.944], [5.377, 2.367, 23.383], [3.938, 2.365, 21.863], [2.569, 9.358, 23.325], [7.745, 7.21, 15.036], [0.125, 5.867, 23.389], [2.439, 5.742, 16.073], [5.378, 5.87, 23.383], [1.102, 2.186, 19.268], [8.943, 2.475, 19.718], [6.529, 4.118, 22.949], [2.568, 5.862, 23.337], [6.189, 0.752, 17.707], [-0.19, 4.115, 21.576], [9.194, 2.367, 21.856], [2.348, 7.594, 19.306], [2.532, 0.615, 21.378], [5.057, 4.115, 21.567], [2.569, 2.357, 23.342], [3.739, 9.386, 19.484], [9.196, 5.867, 21.852], [6.446, 2.343, 19.704], [0.125, 2.364, 23.393], [0.039, 1.958, 16.376], [9.009, 7.57, 17.772], [8.552, 1.192, 14.508], [1.108, 7.566, 17.584], [5.034, 2.39, 18.299], [10.197, 5.763, 17.982], [8.926, 4.062, 17.776], [-0.264, 9.425, 17.939], [5.059, 7.613, 21.558], [3.94, 5.863, 21.862], [2.535, 7.603, 21.377], [7.816, 2.371, 23.321], [7.607, 7.678, 19.226], [2.982, 8.826, 13.013], [3.671, 3.99, 17.876], [1.277, 7.612, 22.962], [1.276, 4.112, 22.969], [7.785, 4.117, 21.364], [6.158, 3.962, 17.778], [4.883, 5.61, 17.812], [7.785, 0.621, 21.364], [6.526, 0.618, 22.946], [8.896, 5.834, 19.706], [2.292, 0.512, 19.209], [7.816, 9.368, 23.314], [2.241, 4.068, 19.264], [3.63, 2.325, 19.797], [7.61, 0.608, 19.262], [2.533, 4.105, 21.385], [0.126, 9.365, 23.39], [3.942, 9.363, 21.855], [8.93, 9.336, 19.709], [1.278, 0.613, 22.964], [9.811, 9.231, 16.003], [-0.187, 7.618, 21.568], [7.558, 4.144, 19.262], [5.377, 9.367, 23.376], [7.817, 5.871, 23.316], [3.556, 7.581, 17.463], [7.787, 7.615, 21.361], [7.854, 0.168, 11.843], [6.399, 6.046, 19.109], [5.055, 0.617, 21.561], [2.644, 0.794, 15.781], [4.992, 9.583, 17.733], [4.196, 9.901, 15.807], [3.686, 5.922, 19.658], [6.431, 9.33, 19.288], [0.862, 4.064, 17.763], [1.283, 9.14, 13.5], [1.902, 8.319, 15.217], [1.445, -0.005, 17.35], [7.662, 1.552, 13.002], [4.436, 9.376, 13.885], [3.729, 0.846, 13.877], [5.283, 7.912, 14.482], [1.151, 9.3, 19.554], [9.468, 7.58, 15.443], [3.653, 0.958, 17.663], [2.638, 2.786, 15.476], [1.797, 4.321, 14.951], [10.11, 2.551, 18.101], [10.193, 7.947, 13.653], [6.964, 4.352, 12.123], [10.284, 1.798, 14.664], [9.148, 7.219, 12.31], [5.942, 2.087, 13.312], [0.29, 3.512, 14.316], [10.249, 6.037, 15.962]]}, "run_times": ["melt and quench of 2 cells with the learned potential PET-MAD, 64 runs (168 atoms): 2,288 to 5,323 s each on 4 vCPUs (AMD EPYC, Intel Xeon).", "r²SCAN relaxation, 128 runs (168 atoms): 71 to 881 s each on 16 vCPUs (AMD EPYC, Intel Xeon).", "HSE06 single point, 4 runs (168 atoms): 429 to 846 s each on 16 vCPUs (AMD EPYC, Intel Xeon)."]}